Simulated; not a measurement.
{"formula": "RbCo2SnCl8", "space_group": "R-3", "property": "effective masses", "method": {"name": "r²SCAN+U+rVV10 without spin–orbit coupling or phonons, as the bare bands' conductivity masses, averaged over each edge's carriers at 300 K", "program": "The DFT code and BoltzTraP2 26.3.1"}, "notes": ["A carrier's mass is the harmonic mean over directions.", "The distance to the next band is the least at one k-point, among the states within 0.1 eV of the edge.", "A density-of-states mass is that of one band with both spins which would hold as many carriers.", "The moments are held in their order, which a real crystal may have lost at 300 K. Another order, even of nearly the same energy, can halve or double a heavy mass.", "Values are capped at 50 mₑ. A heavier mass is only rough, and the interpolation's noise can make it far too light.", "These masses can depend strongly on the U, and with the same U two codes differed by a quarter in one of our tests. Real carriers in such a crystal may hop as small polarons, which are left out.", "Coordinates of k are in the reciprocal axes of the conventional cell.", "The remaining notes are on the crystal's structure and ground state.", "In our tests on five chlorides and bromides, the gap in r²SCAN with a U was up to 1.5 eV too narrow.", "r²SCAN+U+rVV10 can choose the wrong magnetic order, or give one to a crystal that really has none."], "caution": "Some of these results are doubtful; see the notes after them.", "values": {"electron_mass_mₑ": 2.0, "electron_masses_by_direction_mₑ": {"in the ab plane": 1.5, "along c": 6.0}, "electron_density_of_states_mass_mₑ": 1.1, "effective_density_of_conduction_states_at_300_K_per_cm3": 2.7e+19, "conduction_bottom_at": "Γ", "distance_to_the_next_conduction_band_of_its_spin_eV": 3.59, "distance_to_the_conduction_bottom_of_the_other_spin_eV": 1.75, "hole_mass_mₑ": 7.8, "hole_masses_by_direction_mₑ": {"in the ab plane": 5.2, "along c": "over 50"}, "hole_density_of_states_mass_mₑ": 7.8, "effective_density_of_valence_states_at_300_K_per_cm3": 5.5e+20, "valence_top_at": "near k = (0.66, −0.32, 0.46)", "distance_to_the_next_valence_band_of_its_spin_eV": 1.01, "distance_to_the_valence_top_of_the_other_spin_eV": 1.13}, "structure": {"cell": {"a": 6.315, "c": 27.136}, "sites": [["Rb", "3a", 0, 0, 0], ["Co", "6c", 0, 0, 0.2496], ["Sn", "3b", 0, 0, 0.5], ["Cl", "6c", 0, 0, 0.3307], ["Cl", "18f", -0.0165, 0.3294, 0.4442]], "relaxed_in": "r²SCAN+U+rVV10 (U = 2.3 eV on Co)", "starting_structure": "a calculated one from the Alexandria database"}, "ground_state": {"method": "r²SCAN+U+rVV10", "program": "dft", "energy_above_hull_meV_per_atom": 127, "magnetic_order": "ferromagnetic", "kind_of_order_is_decided_in_this_method": false}, "notes_on_the_results": {"notes": ["Holes, whose edge lies at a point near k = (0.66, −0.32, 0.46): 5.25 mₑ in the ab plane and 270 along c, with a harmonic mean of 7.80. Their density-of-states mass, that of one band with both spins which would hold as many carriers as all their valleys do, is 7.79 mₑ. At the edge's own wavevector, the next band of its spin lies 1.04 eV lower. Among the states within 0.1 eV of the edge, that vertical distance falls to about 1.01 eV. The other spin's edge lies about 1.13 eV lower.", "The gap of these bands, 0.30 eV, is well under HSE06's, 0.81, but HSE06 can overstate the gaps of such compounds, so either may be the nearer.", "The real crystal may be a metal, without these band edges.", "The remaining notes are on the crystal's structure and ground state.", "The magnetic order is undecided, since the lowest states are too close to rank with confidence."], "on_the_method": {"known_error": "We have no test on magnets or on bands as narrow as its holes', whose masses depend strongly on the functional and the U, and whose real carriers often hop as small polarons."}}, "run_times": {"this_property": ["r²SCAN+U+rVV10 single point with band energies, 6 runs (12 atoms, 200 k-points, spin-polarised): from 15 s (bands at 1 k-point) to 53 s (bands at 320 k-points) on 16 vCPUs (Intel Xeon), summing to 3.1 min.", "BoltzTraP2, band interpolation and Boltzmann transport (12 atoms, 2 bands, 302 irreducible k-points): 3 s on 4 vCPUs (AMD EPYC).", "Together these used 50 vCPU-minutes."]}}